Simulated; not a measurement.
{"formula": "SrCuSbSe3", "space_group": "P2_1/m", "property": "orbital make-up of the electronic states", "method": {"name": "r²SCAN+rVV10, with Löwdin's projections of the states", "program": "our DFT code", "known_error": "In our tests on 61 crystals, our DFT code and VASP agreed within 0.05 eV on a centre and 1 point on a share nine times in ten, but another choice of orbitals often changes a share by 10 to 60% of itself, and typically moves a centre by 0.1 eV, or by 0.3 for an early metal's d and 0.7 for a metal's p."}, "notes": ["Our DFT code projects the states on free atoms' orbitals, made orthogonal by Löwdin's method, and our own script averages over energy, so counts and shares are approximate.", "A shell's centre is the mean energy of the middle 80% of its filled states, over all its element's atoms, and its marks are the means around their 10% and 90% points. Its count includes its share of the bonds, so a formally empty shell has one too.", "Energies are from the valence-band top, and states are counted down to −12 eV, or −17 for Sb 5s, Sb 5p and Se 4p. A shell may have gaps between its marks, so its centre is a mean and needn't be a level. Weight in a distant band can pull a mark far out, and the centre too.", "The shares of the highest filled and the lowest empty state are means over any states that are degenerate with them. Those within 0.3 eV can differ, since a flatter band nearby can outweigh that state.", "The rest of the states lies in shells that aren't named, such as most elements' outer s, or in no orbital, as between the atoms. Most metals' empty p shells aren't projected on, so their neighbours' counts and shares take in part of that weight.", "The empty d shell of Sr is projected on for the shares, and not for the counts.", "The d shell of Sr is wide enough to take in part of the neighbours' states, so its weight in the filled states can be too high.", "These states are calculated without spin–orbit coupling, which would split Sb 5p and Se 4p.", "The remaining notes are on the crystal's structure and ground state.", "r²SCAN+rVV10 puts Cu's and Ag's filled d levels too high, so such a compound's gap is typically 0.6 to 1.1 eV too narrow, and can close."], "values": {"filled_shells": {"Cu 3d": {"electrons_per_atom": 9.8, "centre_eV": -2.03, "lower_mark_eV": -3.6, "upper_mark_eV": -0.9}, "Sb 5s": {"electrons_per_atom": 2.0, "centre_eV": -8.67, "lower_mark_eV": -13.0, "upper_mark_eV": -1.3}, "Sb 5p": {"electrons_per_atom": 2.3, "centre_eV": null, "lower_mark_eV": null, "upper_mark_eV": -2.9}, "Se 4p": {"electrons_per_atom": 4.9, "centre_eV": -3.19, "lower_mark_eV": -5.4, "upper_mark_eV": -1.0}}, "shares_within_0.3_eV_of_the_valence_band_top_percent": {"Se 4p": 50, "Cu 3d": 43, "Sr 4d": 4, "Sb 5s": 1, "the rest": 2}, "shares_within_0.3_eV_of_the_conduction_band_bottom_percent": {"Sb 5p": 57, "Se 4p": 15, "Sr 4d": 4, "Cu 3d": 1, "the rest": 23}, "shares_of_the_highest_filled_state_percent": {"Se 4p": 52, "Cu 3d": 44, "Sr 4d": 3, "the rest": 1}, "shares_of_the_lowest_empty_state_percent": {"Sb 5p": 62, "Se 4p": 9, "Sr 4d": 2, "the rest": 26}}, "structure": {"cell": {"a": 8.588, "b": 4.071, "c": 8.912, "beta": 103.3}, "sites": [["Sr", "2e", 0.1812, 0.25, 0.2443], ["Cu", "2e", 0.0721, 0.25, 0.5773], ["Sb", "2e", 0.6677, 0.25, 0.158], ["Se", "2e", 0.1061, 0.25, 0.8689], ["Se", "2e", 0.5652, 0.25, 0.8278], ["Se", "2e", 0.7793, 0.25, 0.4837]], "relaxed_in": "r²SCAN+rVV10", "starting_structure": "a calculated one from the Alexandria database"}, "ground_state": {"method": "r²SCAN+rVV10", "program": "our DFT code", "energy_above_hull_meV_per_atom": 49, "magnetic_order": "none"}, "notes_on_the_results": {"notes": ["Part of Sb 5p lies far down, among the s bands, which pull its lower mark down to −12.0 eV, and can pull its centre too, which comes out at −5.14 eV, so neither is given as a value."]}, "run_times": {"this_property": ["Our DFT code, r²SCAN+rVV10 single point with density of states, 2 runs (12 atoms, 112 k-points, 686-point k-mesh for the density of states): 39 to 44 s each on 16 vCPUs (AMD EPYC).", "Of these, the runs added for the analysis of the shells (methods run: r²SCAN+rVV10) used 10 vCPU-minutes.", "Of these, the runs added for the analysis of the band edges (methods run: r²SCAN+rVV10) used 12 vCPU-minutes.", "A calculation may also rest on runs that weren't added for it."]}}